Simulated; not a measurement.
{"formula": "BaAg2BiSb", "space_group": "P4/nmm", "property": "optical response and colour of a metal", "method": {"name": "r²SCAN+rVV10", "program": "dft", "known_error": "In our tests on 21 metals, its reflectance near 633 nm missed the measured one by 4 percentage points in the median, but by 19 to 28 in copper, TiN and AuAl₂, and in an earlier test by 38 in VN."}, "notes": ["The spectrum is that of independent particles, without local fields or spin–orbit coupling. The free electrons' damping isn't calculated, but taken as 0.1 eV. The transitions between bands are smeared by 0.1 eV, and their lifetimes, which would smooth peaks and dips, are left out.", "A reflectance is a flat surface's at normal incidence, and the colour is that of its mirror reflection in daylight. They and ε are means over polarisations. The film is free-standing and has that mean ε, and the sunlight is AM1.5G. The sphere is far smaller than the wavelength, and a value for a range is a mean over photon energy. The dip is the lowest clear local minimum from 390 to 750 nm, and its place is only rough.", "r²SCAN+rVV10 puts the filled d bands of Ag too high, so any transitions from them begin too low, in a true metal by some tenths of an eV.", "The lowest plasmon is taken as the first energy at which ε₁ rises through zero with an ε₂ under 2, or under 5 if that zero is sharp. The strongest peak of energy loss can lie far higher."], "structure": {"origin_choice": 2, "cell": {"a": 4.825, "c": 11.917}, "sites": [["Ba", "2c", 0.25, 0.25, 0.2332], ["Ag", "2a", 0.75, 0.25, 0], ["Ag", "2c", 0.25, 0.25, 0.6448], ["Bi", "2b", 0.75, 0.25, 0.5], ["Sb", "2c", 0.25, 0.25, 0.8713]], "relaxed_in": "r²SCAN+rVV10", "starting_structure": "a calculated one from the Open Quantum Materials Database"}, "values": {"unscreened_plasma_energy_of_free_electrons_eV": 4.16, "least_unscreened_plasma_energy_over_polarisations_eV": 1.35, "polarisation_of_plasmon_and_onset": "across c", "lowest_plasmon_eV": 1.67, "interband_onset_eV": null, "width_of_clear_window_above_plasmon_eV": 0.0, "reflectance_percent": {"450 nm": 47, "550 nm": 41, "633 nm": 36, "650 nm": 35}, "permittivity_at_633_nm": {"ε1": 10, "ε2": 11}, "dip_in_reflectance": {"wavelength_nm": 720, "reflectance_percent": 32}, "interband_ε2": {"0.5 eV": 19, "0.75 eV": 22, "1 eV": 11, "1.25 eV": 7.0, "1.5 eV": 5.5, "2 eV": 12, "3 eV": 15, "5 eV": 6.5}, "colour_CIELAB": {"L*": 70, "a*": -2, "b*": -7, "C*": 7}, "sunlight_absorbed_by_an_opaque_piece_percent": 50, "daylight_through_a_10_nm_film_percent": 30, "width_of_hyperbolic_range_eV": 0.72, "absorption_of_a_small_sphere_in_water_um2_per_um3": {"400 to 700 nm": 13, "700 to 1350 nm": 10}, "mean_interband_ε2_from_800_to_2500_nm": 13}, "ground_state": {"method": "r²SCAN+rVV10", "program": "dft", "energy_above_hull_meV_per_atom": 0, "magnetic_order": "none"}, "notes_on_the_results": {"notes": ["The free electrons' plasma energy is 4.16 eV (5.0 across c and 1.4 along c). The plasmon is given for light polarised across c, where the crystal conducts best. With the transitions between bands, the lowest plasmon lies at 1.67 eV, where that polarisation's ε₁ rises through zero and ε₂, with the free electrons' part, is 4.5. With such a loss a zero counts only if its width is under a fifth of its energy, and this one's width is 0.30 eV. By axis, the lowest plasmons are: 1.67 eV across c and none under 8 eV (a zero at 0.49 eV is too damped) along c.", "Up to 8 eV, the mean ε₂ of the transitions between bands has a local peak of 16 at 2.8 eV. For light polarised across c, the ε₂ of the transitions between bands is already over 1 at 0.3 eV, the lowest energy that is looked at, so no onset is given. It is over 1 at the plasmon, so no clear window, in which it would stay under 1, opens there.", "At 633 nm, by axis, ε is 5.1 + 7.1i across c and 21 + 19i along c. Depending on the polarisation, it reflects 30% across c and 50% along c, a contrast of 20 points.", "Between 0.5 and 5 eV, a small sphere of it in water absorbs with its most prominent peak at 1.59 eV, where its cross-section for each volume is 23 μm² per μm³ and ε is −2.6 + 4.8i for the polarisation that absorbs most. By 5 eV that cross-section has risen further, to 79. The sphere's plasmon needs ε₁ near −3.5 and a small ε₂.", "From 0.75 eV to 1.47 eV the crystal is hyperbolic: ε₁ is negative for one polarisation and positive for another, and in both larger in size than ε₂. The loss matters least at 0.88 eV, where ε is −31 + 22i across c and 9.7 + 5.5i along c. Its lower end is set by the positive ε₁, and just beyond it ε is 7.5 + 7.5i along c. Its upper end is set by the negative ε₁, and just beyond it ε is −5.8 + 5.8i across c."]}, "run_times": {"this_property": ["r²SCAN+rVV10 single point with independent-particle optics (10 atoms, 256 k-points, 128-point k-mesh for the optics, 166 bands, k·p interpolation between the k-points): 2.1 min on 4 vCPUs (AMD EPYC)."]}}